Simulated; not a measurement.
{"formula": "RuSi0.233Zr0.767", "space_group": "Pm-3m", "property": "random alloy", "of": {"alloy": "RuSi1-xZrx", "x": 0.767}, "method": {"name": "r²SCAN on a special quasirandom cell of 60 atoms, at 0 K and without the entropy of mixing", "program": "The DFT code, and icet 4.0 for the arrangement", "known_error": "We have no test on such alloys, and in our tests on eight alloys of two metals, the mixing energy missed the measured or fitted one by 17 meV per atom on average, and by 48 in Cu–Au."}, "notes": ["Neither end member was found to have moments, and the cell was calculated without spin.", "The distances are means over each shared site's 8 nearest atoms."], "structure": {"cell": {"a": 3.186}, "sites": [["Ru", "1a", 0, 0, 0], [{"Si": 0.233, "Zr": 0.767}, "1b", 0.5, 0.5, 0.5]], "relaxed_in": "r²SCAN", "starting_structure": "one between the relaxed RuSi and ZrRu, both begun in the structure of RuSi, which is a calculated one from the Materials Project"}, "values": {"mixing_energy_meV_per_atom": 22.3, "interaction_parameter_eV_per_shared_site": 0.25, "formation_energy_eV_per_atom": -0.681, "density_g_per_cm3": 9.12, "volume_Å3_per_atom": 16.17, "volume_above_vegards_law_percent": 0.7, "mean_nearest_neighbour_distances_Å": {"Ru–Si": 2.7, "Ru–Zr": 2.78}}, "ground_state": {"method": "r²SCAN", "program": "dft", "energy_above_hull_meV_per_atom": 85}, "notes_on_the_results": {"notes": ["Among measured and predicted phases the hull is of Zr3Ru5Si2 (P4/mbm) and ZrRu (Pm-3m), and lies 63 meV per atom below the end members in this structure, from which the mixing energy is taken.", "The mixing energy takes the end members on the cell's own k-points, and would be 21.8 meV per atom with them on their usual meshes. In our tests on small cells of metals, the k-points left errors of up to 4 meV per atom in the mixing energy.", "The structure is the supercell's average, in RuSi's symmetry, and the atoms lie up to 0.20 Å from its sites. A learned potential took the relaxation's first steps, and DFT finished it.", "The formation energy is relative to hcp Ru, diamond Si and ω-Zr (lower in r²SCAN than its usual form)."]}, "run_times": {"this_property": ["r²SCAN single point, 5 runs (2 atoms): from 3 s (500 k-points, spin-polarised) to 19 s (3,000 k-points) on 4 vCPUs (AMD EPYC), summing to 31 s.", "r²SCAN relaxation, 2 runs (2 atoms, 4 steps): 5 s (3,456 k-points) and 5 s (8,788 k-points) on 4 vCPUs (AMD EPYC).", "r²SCAN single point with band energies (2 atoms, 2,048 k-points, bands at 288 k-points): 5 s on 4 vCPUs (AMD EPYC).", "The learned potential PET-MAD, first guess at the structure, which DFT may not use (2 atoms): 9 s on 4 vCPUs (AMD EPYC).", "r²SCAN single point, 6 runs (2 atoms): from 3 s (1,458 k-points, light settings) to 50 s (3,000 k-points) on 4 vCPUs (Intel Xeon), summing to 75 s.", "r²SCAN single point (60 atoms, 100 k-points): 4.3 min on 16 vCPUs (Intel Xeon).", "r²SCAN relaxation, 6 runs (2 atoms): from 6 s (2,916 k-points, spin-polarised, 5 steps) to 12 s (686 k-points, spin-polarised, 6 steps) on 4 vCPUs (Intel Xeon), summing to 52 s.", "r²SCAN relaxation (60 atoms, 48 k-points, 5 steps): 7.9 min on 16 vCPUs (Intel Xeon).", "r²SCAN single point with band energies (2 atoms, 1,372 k-points, bands at 204 k-points): 7 s on 4 vCPUs (Intel Xeon).", "The learned potential PET-MAD, relaxations of the shaken end members, with the choice of their supercell (60 atoms): 22 s on 4 vCPUs (AMD EPYC).", "icet and the learned potential PET-MAD, search for a special quasirandom structure, and its relaxation to start DFT from (60 atoms): 21 s on 4 vCPUs (AMD EPYC).", "Together these used 3.5 vCPU-hours.", "Its runs, timed or not, include those on its pure end members."]}}